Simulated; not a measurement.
{"formula": "ZnTaO3F", "space_group": "P-1", "property": "infrared spectrum", "method": {"name": "r²SCAN, from the harmonic vibrations at Γ and the Born charges", "program": "dft", "known_error": "In our tests of r²SCAN on 200 measured infrared and Raman lines of 41 crystals, half of the frequencies were within 1.6% and nine in ten within 7%, soft ones worst, but no intensity was compared with a measurement."}, "notes": ["By symmetry, the optical modes are 18Ag, seen in Raman spectra alone; and 15Au, seen in infrared spectra alone.", "Only a few kinds of bond are examined in naming a mode's motion, so it may also stretch others.", "The lines are at their harmonic, transverse frequencies. Stability away from Γ wasn't calculated. Intensities are areas, averaged over directions and for a mole of the formula as it's written. A relative one has the largest as 100, and is null where symmetry forbids the line. Only the main shares of the kinetic energy are given.", "The values leave out spin–orbit coupling.", "The remaining notes are on the crystal's structure and ground state.", "In a wide-gap oxide of Ti, V, Nb, Ta, Mo or W, the gap in r²SCAN is typically 0 to 15% below the measured edge of absorption, by our tests."], "values": {"infrared_active_lines": 15, "strongest_line_cm-1": 570, "its_intensity_km_per_mol": 1310, "total_intensity_km_per_mol": 4859, "highest_polar_longitudinal_frequency_cm-1": 1015, "lines": [{"frequency_cm-1": 68, "symmetry": "Ag", "relative_intensity": null, "raman_active": true, "kinetic_energy": "Zn 80%"}, {"frequency_cm-1": 95, "symmetry": "Au", "relative_intensity": 1, "raman_active": false, "kinetic_energy": "Zn 70%, Ta 24%"}, {"frequency_cm-1": 103, "symmetry": "Ag", "relative_intensity": null, "raman_active": true, "kinetic_energy": "Zn 55%, Ta 40%"}, {"frequency_cm-1": 114, "symmetry": "Ag", "relative_intensity": null, "raman_active": true, "kinetic_energy": "Zn 41%, Ta 36%"}, {"frequency_cm-1": 115, "symmetry": "Ag", "relative_intensity": null, "raman_active": true, "kinetic_energy": "Ta 84%"}, {"frequency_cm-1": 129, "symmetry": "Au", "relative_intensity": 14, "raman_active": false, "kinetic_energy": "Zn 64%"}, {"frequency_cm-1": 131, "symmetry": "Ag", "relative_intensity": null, "raman_active": true, "kinetic_energy": "Ta 56%, F 27%"}, {"frequency_cm-1": 169, "symmetry": "Au", "relative_intensity": 5, "raman_active": false, "kinetic_energy": "F 37%, O 37%, Zn 24%"}, {"frequency_cm-1": 179, "symmetry": "Ag", "relative_intensity": null, "raman_active": true, "kinetic_energy": "F 36%, Zn 26%, Ta 22%"}, {"frequency_cm-1": 194, "symmetry": "Au", "relative_intensity": 11, "raman_active": false, "kinetic_energy": "F 41%, O 30%, Ta 19%"}, {"frequency_cm-1": 220, "symmetry": "Ag", "relative_intensity": null, "raman_active": true, "kinetic_energy": "O 73%"}, {"frequency_cm-1": 228, "symmetry": "Ag", "relative_intensity": null, "raman_active": true, "kinetic_energy": "O 43%, F 36%"}, {"frequency_cm-1": 229, "symmetry": "Au", "relative_intensity": 15, "raman_active": false, "kinetic_energy": "O 65%, F 20%"}, {"frequency_cm-1": 251, "symmetry": "Au", "relative_intensity": 17, "raman_active": false, "kinetic_energy": "O 61%, F 32%"}, {"frequency_cm-1": 293, "symmetry": "Ag", "relative_intensity": null, "raman_active": true, "kinetic_energy": "F 53%, O 44%"}, {"frequency_cm-1": 305, "symmetry": "Au", "relative_intensity": 10, "raman_active": false, "kinetic_energy": "O 61%, F 17%"}, {"frequency_cm-1": 311, "symmetry": "Ag", "relative_intensity": null, "raman_active": true, "kinetic_energy": "O 88%"}, {"frequency_cm-1": 313, "symmetry": "Au", "relative_intensity": 10, "raman_active": false, "kinetic_energy": "O 57%, F 37%"}, {"frequency_cm-1": 332, "symmetry": "Ag", "relative_intensity": null, "raman_active": true, "kinetic_energy": "O 65%"}, {"frequency_cm-1": 365, "symmetry": "Au", "relative_intensity": 0, "raman_active": false, "kinetic_energy": "O 51%, Zn 30%"}, {"frequency_cm-1": 391, "symmetry": "Ag", "relative_intensity": null, "raman_active": true, "kinetic_energy": "O 54%, Zn 35%"}, {"frequency_cm-1": 403, "symmetry": "Au", "relative_intensity": 35, "raman_active": false, "kinetic_energy": "O 81%"}, {"frequency_cm-1": 405, "symmetry": "Ag", "relative_intensity": null, "raman_active": true, "kinetic_energy": "F 66%, O 27%"}, {"frequency_cm-1": 433, "symmetry": "Ag", "relative_intensity": null, "raman_active": true, "kinetic_energy": "O 66%, F 22%"}, {"frequency_cm-1": 436, "symmetry": "Au", "relative_intensity": 21, "raman_active": false, "kinetic_energy": "F 54%, O 42%"}, {"frequency_cm-1": 478, "symmetry": "Ag", "relative_intensity": null, "raman_active": true, "kinetic_energy": "O 95%"}, {"frequency_cm-1": 494, "symmetry": "Au", "relative_intensity": 13, "raman_active": false, "kinetic_energy": "O 73%, F 16%", "motion": "stretches Zn–O"}, {"frequency_cm-1": 570, "symmetry": "Au", "relative_intensity": 100, "raman_active": false, "kinetic_energy": "O 93%", "motion": "stretches Ta–O"}, {"frequency_cm-1": 676, "symmetry": "Au", "relative_intensity": 61, "raman_active": false, "kinetic_energy": "O 90%", "motion": "stretches Ta–O and Zn–O"}, {"frequency_cm-1": 691, "symmetry": "Ag", "relative_intensity": null, "raman_active": true, "kinetic_energy": "O 97%", "motion": "stretches Ta–O"}, {"frequency_cm-1": 762, "symmetry": "Ag", "relative_intensity": null, "raman_active": true, "kinetic_energy": "O 93%", "motion": "stretches Ta–O and Zn–O"}, {"frequency_cm-1": 934, "symmetry": "Au", "relative_intensity": 56, "raman_active": false, "kinetic_energy": "O 96%", "motion": "stretches Ta–O and Zn–O"}, {"frequency_cm-1": 949, "symmetry": "Ag", "relative_intensity": null, "raman_active": true, "kinetic_energy": "O 94%", "motion": "stretches Ta–O and Zn–O"}]}, "structure": {"cell": {"a": 3.788, "b": 6.655, "c": 6.503, "alpha": 69.05, "beta": 88.51, "gamma": 87.3}, "sites": [["Zn", "2i", 0.1253, 0.3488, 0.2076], ["Ta", "2i", 0.2494, 0.1603, 0.7856], ["O", "2i", 0.212, 0.384, 0.9021], ["O", "2i", 0.2431, 0.3097, 0.4955], ["O", "2i", 0.2504, 0.9191, 0.1417], ["F", "2i", 0.2679, 0.8665, 0.739]], "relaxed_in": "r²SCAN", "starting_structure": "a calculated one from the Open Quantum Materials Database"}, "ground_state": {"method": "r²SCAN", "program": "dft", "energy_above_hull_meV_per_atom": 33, "magnetic_order": "none"}, "notes_on_the_results": {"notes": ["The Born charges, as means over directions and each element's atoms, are 2.41 for Zn, 5.60 for Ta, −2.20 for O and −1.41 for F. A line's dipole needn't follow from the mean Born charges, since their principal values run from 1.95 to 2.84 for Zn, from −4.79 to −0.92 for O and from −2.21 to −0.79 for F."]}, "run_times": {"this_property": ["r²SCAN DFPT Γ-point phonons, permittivity and Born charges with their ground state (12 atoms, 54 k-points, further k-points of its own for the field's response): 24 s on 16 vCPUs (AMD EPYC)."]}}